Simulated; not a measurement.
{"series": "The ions of MFCl4, in the gas", "what_changes": "the central atom, M", "about": "These values are gathered from the members' own records, and the series may have further members that aren't given here. A pair of members is compared in the methods that have both. The methods disagree on it if two put it in opposite orders, each by more than any stated margin, and it's otherwise too close to tell if one is within that margin. Signs are counted likewise. A percentage is null where the mean size is within the margin. Agreement between methods doesn't show that they're right.", "quantities": [{"quantity": "the vertical ionisation energy, in eV", "methods_and_checks": ["Single points in PySCF, in a triple-zeta basis with diffuse functions (quadruple zeta for CCSD(T)), on ωB97X-D3(BJ) structures, with a shared spin–orbit shift and, unless the value is vertical, zero-point energy. A member may never have been made. The check that follows covers only the members that are marked as within it. On 24 measured vertical ionisation energies of transition metals' compounds (d⁰ and d¹⁰ halides and oxides, metallocenes and two carbonyls), ωB97M-V is off by a mean of 0.22 eV (2.3%), which passes the limit of 5% that was set beforehand, as do its trends."], "members": [{"member": "NbFCl4", "ωB97M-V": 11.48, "PBE0-D3(BJ)": 11.18, "r²SCAN-D4": 10.95, "B2GP-PLYP-D3(BJ)": 11.39, "CCSD(T)": 11.46}, {"member": "TaFCl4", "ωB97M-V": 11.54, "PBE0-D3(BJ)": 11.22, "r²SCAN-D4": 10.96, "B2GP-PLYP-D3(BJ)": 11.47, "CCSD(T)": 11.55}, {"member": "MoFCl4", "note": "ωB97M-V is 0.41 eV from CCSD(T) for this value, so the main value is unsure. CCSD(T) is unsure, since its triples move it by 0.72 eV for this value.", "ωB97M-V": 9.82, "PBE0-D3(BJ)": 9.51, "r²SCAN-D4": 9.11, "B2GP-PLYP-D3(BJ)": 9.11, "CCSD(T)": 9.41}, {"member": "WFCl4", "ωB97M-V": 9.17, "PBE0-D3(BJ)": 8.88, "r²SCAN-D4": 8.59, "B2GP-PLYP-D3(BJ)": 8.68, "CCSD(T)": 8.88}], "agreement": {"margin": 0.05, "all methods": {"on_each_member's_sign": {"agree": 4, "disagree": 0}, "on_each_pair's_order": {"agree": 5, "disagree": 0, "too_close_to_tell": 1}}, "PBE0-D3(BJ) against ωB97M-V": {"on_each_member's_sign": {"agree": 4, "disagree": 0}, "on_each_pair's_order": {"agree": 5, "disagree": 0, "too_close_to_tell": 1}, "mean_difference": -0.305, "mean_absolute_difference_as_percent_of_the_mean_size": 2.9, "mean_absolute_difference_in_changes_between_members_as_percent_of_their_mean_size": 1.1}, "r²SCAN-D4 against ωB97M-V": {"on_each_member's_sign": {"agree": 4, "disagree": 0}, "on_each_pair's_order": {"agree": 5, "disagree": 0, "too_close_to_tell": 1}, "mean_difference": -0.6, "mean_absolute_difference_as_percent_of_the_mean_size": 5.7, "mean_absolute_difference_in_changes_between_members_as_percent_of_their_mean_size": 6.2}, "B2GP-PLYP-D3(BJ) against ωB97M-V": {"on_each_member's_sign": {"agree": 4, "disagree": 0}, "on_each_pair's_order": {"agree": 6, "disagree": 0}, "mean_difference": -0.34, "mean_absolute_difference_as_percent_of_the_mean_size": 3.2, "mean_absolute_difference_in_changes_between_members_as_percent_of_their_mean_size": 26.5}, "CCSD(T) against ωB97M-V": {"on_each_member's_sign": {"agree": 4, "disagree": 0}, "on_each_pair's_order": {"agree": 6, "disagree": 0}, "mean_difference": -0.177, "mean_absolute_difference_as_percent_of_the_mean_size": 1.7, "mean_absolute_difference_in_changes_between_members_as_percent_of_their_mean_size": 17.4}}}, {"quantity": "the adiabatic ionisation energy, in eV", "methods_and_checks": ["Single points in PySCF, in a triple-zeta basis with diffuse functions (quadruple zeta for CCSD(T)), on ωB97X-D3(BJ) structures, with a shared spin–orbit shift and, unless the value is vertical, zero-point energy. A member may never have been made. Each ion has the lowest form that any start reached. Other isomers weren't searched for, and may lie lower. The check that follows covers only the members that are marked as within it. On 23 measured adiabatic ionisation energies of transition metals' compounds (small oxides, carbonyls, Cp compounds and three monofluorides), ωB97M-V is off by a mean of 0.22 eV (2.9%), which passes the limit of 5% that was set beforehand, as do its trends."], "members": [{"member": "NbFCl4", "ωB97M-V": 10.41, "PBE0-D3(BJ)": 10.25, "r²SCAN-D4": 10.23, "B2GP-PLYP-D3(BJ)": 10.39, "CCSD(T)": 10.46}, {"member": "TaFCl4", "ωB97M-V": 10.49, "PBE0-D3(BJ)": 10.32, "r²SCAN-D4": 10.28, "B2GP-PLYP-D3(BJ)": 10.46, "CCSD(T)": 10.55}, {"member": "MoFCl4", "ωB97M-V": 9.55, "PBE0-D3(BJ)": 9.3, "r²SCAN-D4": 9.0, "B2GP-PLYP-D3(BJ)": 9.02, "CCSD(T)": 9.27}, {"member": "WFCl4", "ωB97M-V": 8.83, "PBE0-D3(BJ)": 8.6, "r²SCAN-D4": 8.37, "B2GP-PLYP-D3(BJ)": 8.46, "CCSD(T)": 8.66}], "agreement": {"margin": 0.05, "all methods": {"on_each_member's_sign": {"agree": 4, "disagree": 0}, "on_each_pair's_order": {"agree": 5, "disagree": 0, "too_close_to_tell": 1}}, "PBE0-D3(BJ) against ωB97M-V": {"on_each_member's_sign": {"agree": 4, "disagree": 0}, "on_each_pair's_order": {"agree": 6, "disagree": 0}, "mean_difference": -0.203, "mean_absolute_difference_as_percent_of_the_mean_size": 2.1, "mean_absolute_difference_in_changes_between_members_as_percent_of_their_mean_size": 5.7}, "r²SCAN-D4 against ωB97M-V": {"on_each_member's_sign": {"agree": 4, "disagree": 0}, "on_each_pair's_order": {"agree": 5, "disagree": 0, "too_close_to_tell": 1}, "mean_difference": -0.35, "mean_absolute_difference_as_percent_of_the_mean_size": 3.6, "mean_absolute_difference_in_changes_between_members_as_percent_of_their_mean_size": 23.3}, "B2GP-PLYP-D3(BJ) against ωB97M-V": {"on_each_member's_sign": {"agree": 4, "disagree": 0}, "on_each_pair's_order": {"agree": 6, "disagree": 0}, "mean_difference": -0.237, "mean_absolute_difference_as_percent_of_the_mean_size": 2.4, "mean_absolute_difference_in_changes_between_members_as_percent_of_their_mean_size": 32.0}, "CCSD(T) against ωB97M-V": {"on_each_member's_sign": {"agree": 4, "disagree": 0}, "on_each_pair's_order": {"agree": 6, "disagree": 0}, "mean_difference": -0.085, "mean_absolute_difference_as_percent_of_the_mean_size": 1.4, "mean_absolute_difference_in_changes_between_members_as_percent_of_their_mean_size": 21.2}}}, {"quantity": "the adiabatic electron affinity, in eV", "methods_and_checks": ["Single points in PySCF, in a triple-zeta basis with diffuse functions (quadruple zeta for CCSD(T)), on ωB97X-D3(BJ) structures, with a shared spin–orbit shift and, unless the value is vertical, zero-point energy. A member may never have been made. Each ion has the lowest form that any start reached. Other isomers weren't searched for, and may lie lower. The check that follows covers only the members that are marked as within it. On 36 measured adiabatic electron affinities of transition metals' compounds (mostly oxides and carbonyls, with only two halides), ωB97M-V is off by a mean of 0.20 eV (9.8%), which passes the limit of 12% that was set beforehand, as do its trends."], "members": [{"member": "NbFCl4", "ωB97M-V": 3.39, "PBE0-D3(BJ)": 3.15, "r²SCAN-D4": 2.93, "B2GP-PLYP-D3(BJ)": 3.08, "CCSD(T)": 3.22}, {"member": "TaFCl4", "ωB97M-V": 2.64, "PBE0-D3(BJ)": 2.42, "r²SCAN-D4": 2.25, "B2GP-PLYP-D3(BJ)": 2.39, "CCSD(T)": 2.51}, {"member": "MoFCl4", "ωB97M-V": 4.24, "PBE0-D3(BJ)": 3.95, "r²SCAN-D4": 3.72, "B2GP-PLYP-D3(BJ)": 3.89, "CCSD(T)": 4.08}, {"member": "WFCl4", "ωB97M-V": 3.38, "PBE0-D3(BJ)": 3.12, "r²SCAN-D4": 2.93, "B2GP-PLYP-D3(BJ)": 3.11, "CCSD(T)": 3.29}], "agreement": {"margin": 0.05, "all methods": {"on_each_member's_sign": {"agree": 4, "disagree": 0}, "on_each_pair's_order": {"agree": 5, "disagree": 0, "too_close_to_tell": 1}}, "PBE0-D3(BJ) against ωB97M-V": {"on_each_member's_sign": {"agree": 4, "disagree": 0}, "on_each_pair's_order": {"agree": 5, "disagree": 0, "too_close_to_tell": 1}, "mean_difference": -0.253, "mean_absolute_difference_as_percent_of_the_mean_size": 7.4, "mean_absolute_difference_in_changes_between_members_as_percent_of_their_mean_size": 4.8}, "r²SCAN-D4 against ωB97M-V": {"on_each_member's_sign": {"agree": 4, "disagree": 0}, "on_each_pair's_order": {"agree": 5, "disagree": 0, "too_close_to_tell": 1}, "mean_difference": -0.455, "mean_absolute_difference_as_percent_of_the_mean_size": 13.3, "mean_absolute_difference_in_changes_between_members_as_percent_of_their_mean_size": 8.3}, "B2GP-PLYP-D3(BJ) against ωB97M-V": {"on_each_member's_sign": {"agree": 4, "disagree": 0}, "on_each_pair's_order": {"agree": 5, "disagree": 0, "too_close_to_tell": 1}, "mean_difference": -0.295, "mean_absolute_difference_as_percent_of_the_mean_size": 8.6, "mean_absolute_difference_in_changes_between_members_as_percent_of_their_mean_size": 7.1}, "CCSD(T) against ωB97M-V": {"on_each_member's_sign": {"agree": 4, "disagree": 0}, "on_each_pair's_order": {"agree": 5, "disagree": 0, "too_close_to_tell": 1}, "mean_difference": -0.138, "mean_absolute_difference_as_percent_of_the_mean_size": 4.0, "mean_absolute_difference_in_changes_between_members_as_percent_of_their_mean_size": 5.6}}}, {"quantity": "the peak of the total cross section for ionisation by electrons, in Å²", "methods_and_checks": ["The binary-encounter-Bethe (BEB) model, on PySCF's Hartree–Fock orbitals with its threshold moved to DFT's ionisation energy, or on G₀W₀'s levels from ωB97X-D3(BJ). Both have core potentials beyond Ne. On 1 measured peak cross section of a transition metal's compound, BEB on Hartree–Fock's levels is off by 0.30 Å² (2.0%), but that is too few to judge."], "members": [{"member": "NbFCl4", "BEB on Hartree–Fock's levels": 15.8, "BEB on G₀W₀'s levels": 18.3}, {"member": "TaFCl4", "BEB on Hartree–Fock's levels": 15.8, "BEB on G₀W₀'s levels": 18.1}, {"member": "MoFCl4", "BEB on Hartree–Fock's levels": 16.0, "BEB on G₀W₀'s levels": 19.0}, {"member": "WFCl4", "BEB on Hartree–Fock's levels": 16.1, "BEB on G₀W₀'s levels": 19.1}], "agreement": {"BEB on G₀W₀'s levels against BEB on Hartree–Fock's levels": {"on_each_member's_sign": {"agree": 4, "disagree": 0}, "on_each_pair's_order": {"agree": 5, "disagree": 0, "too_close_to_tell": 1}, "mean_difference": 2.7, "mean_absolute_difference_as_percent_of_the_mean_size": 17.0, "mean_absolute_difference_in_changes_between_members_as_percent_of_their_mean_size": 236.4}}}, {"quantity": "the mean static electronic polarisability, in Å³", "methods_and_checks": ["ωB97M-V without its VV10 term, in PySCF, with all electrons in x2c-TZVPPall and diffuse functions. The polarisability is the electronic part alone, from the dipole in small static fields. The check that follows covers only the members that are marked as within it. On 16 measured polarisabilities (of hydrides, halides, three metallocenes and OsO4), ωB97M-V is off by a mean of 0.31 Å³ (3.6%), which passes the limit of 6% that was set beforehand, as do its trends."], "members": [{"member": "NbFCl4", "ωB97M-V": 15.3}, {"member": "TaFCl4", "ωB97M-V": 14.8}, {"member": "MoFCl4", "ωB97M-V": 16.1}, {"member": "WFCl4", "ωB97M-V": 15.6}]}]}